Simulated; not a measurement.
{"material": "amorphous SiO₂/largely crystalline HfO₂ with an oxide layer of 75% Ta and 25% Dy", "family": "dipole layers between amorphous silica and largely crystalline hafnia", "design": {"dopant": "Dy", "codopant": "Ta", "share": 75}, "added_cations_1e14_per_cm2": {"Dy": 1.81, "Ta": 5.44}, "method": "Learned potentials made this structure. NEP89 quenched the two films, and PET-MAD relaxed them, and then, with every mass set to 25 u, melted the middle of the stack at 5000 K, held it at 3200 K for 4.5 ps, cooled it to 1400 K in 9 ps and then to 100 K, and relaxed it. r²SCAN in our DFT code at 500 eV (PAW, Γ point, dipole correction) then relaxed it for up to 12 steps, towards 0.12 eV/Å. Atoms tagged 0 stayed where the potentials put them, and those tagged 2 moved as one body. The undoped stacks' and crystalline oxides' values were calculated beforehand in our DFT code, with the same PAW files. A threshold shift is the vacuum step of a blank, which is the same stack with a layer of HfO₂, less this stack's. The learned potential is poor for open 4f shells, so it melted Y in place of Dy, and only the DFT relaxation tells the two apart. There Dy is trivalent, with its 4f electrons held in the core, so their levels are left out of the gap.", "check_against_measurements": "This method missed its check: for six elements, differences between mean shifts were 0.32 V off, where 0.25 was allowed and predicting no change gives 0.44. That supports a large change's direction, and not its size. The other quantities are unchecked. Measured with Dy alone, in other stacks: about −0.25 V from a 1 nm cap, of which an unknown share reached the interface (Van Elshocht et al., Journal of Vacuum Science and Technology B 27, 209, 2009).", "limits": "There is no silicon channel, gate metal or fixed charge, and the layer was put at the interface by hand. The potentials have no explicit long-range electrostatics. PET-MAD's energies favour large dipoles more than r²SCAN's do, so it probably exaggerates differences between layers. The slab's free faces can set its gap. The melt's height is fixed by an assumed volume for each oxide, which the added thickness mostly repeats.", "note": "This is one small glass. Its step scatters from glass to glass by 0.6 to 1.2 V, depending on the layer, so only the mean of many is a prediction. A state's shares are as our DFT code divides it among the atoms, and another division would give other shares.", "caution": "Some of these results are doubtful; see the notes after them.", "zero_of_the_shifts": "The blank only adds HfO₂ to HfO₂, which should shift nothing, yet its vacuum step lies 0.26 ± 0.05 V from that of the stack with no layer, for an unknown cause. So the zero of these shifts is unsure by about that much, and those from the blank were mostly more negative than the measured ones. This layer's mean shift is negative from the blank and positive from the stack with no layer, so the calculation doesn't show which way it moves a threshold.", "threshold_shift_of_all_cells_V": {"mean": -0.129, "standard_error": 0.079, "cells": 127, "mean_from_the_stack_with_no_layer": 0.136}, "left_out_of_the_mean_because": "the gap was under 0.2 eV", "r2SCAN": {"vacuum_step_hafnia_less_silica_eV": 1.269, "slab_gap_eV": 0.061, "highest_filled_state_shares": {"O": 0.95, "Si": 0.0, "Hf": 0.02, "Ta": 0.03, "Dy": 0.01}, "lowest_empty_state_shares": {"O": 0.43, "Si": 0.57, "Hf": 0.0, "Ta": 0.0, "Dy": 0.0}, "threshold_shift_V": -2.559, "largest_force_left_eV_per_angstrom": 1.006, "dopants": {"Dy": {"effective_coordination_number": 5.82, "oxygen_bond_angstrom": 2.313, "share_of_its_oxygens_on_Si": 0.15, "share_of_its_oxygens_on_Hf": 0.54}, "Ta": {"effective_coordination_number": 4.51, "oxygen_bond_angstrom": 1.914, "share_of_its_oxygens_on_Si": 0.33, "share_of_its_oxygens_on_Hf": 0.44}}, "Si_O_Si_bridges": 42, "oxygens_on_one_Si": 11, "O_O_bonds": 0}, "structure_from_the_learned_potentials": {"cell_angstrom": [10.5, 10.5, 30.0], "elements": "O Si O Si O O O Si Si Si Si O O O O O O O Si O O O O O O O O Si Si O O O Si Si Si Si O O O O O Si O Si Si O O Si O O O Si Si Si O O Si O O O O O O O O O O Si Si O O Si O O O Hf Hf O O O O Hf Hf O O Hf O O O Hf Hf O Hf O O O O O O Hf Hf Hf O Hf Hf O O O O O O O O O Hf Hf Hf O O O O Hf Hf O O O Hf O O Hf O Hf Hf O Hf O O O O Hf O O O O O Ta O O Ta Ta O Dy O O O O O O Ta Dy O O O Ta O O O Ta O O", "tags": "00011100100010000111001100100010110000110000111000011111110011111011111012211122112222122111112111222211121111111112222122222211112121212212222211111111111111111111111111", "positions_angstrom": [[5.39, 8.342, 5.986], [2.246, 3.444, 6.07], [2.34, 6.485, 8.054], [3.528, 8.828, 11.133], [9.11, 5.264, 10.888], [6.886, 1.672, 14.76], [1.194, 2.421, 5.352], [0.856, 8.887, 6.568], [7.718, 4.664, 10.225], [4.861, 2.137, 6.684], [2.404, 6.354, 6.424], [0.125, 1.775, 7.677], [9.08, 10.273, 10.875], [1.341, 10.381, 6.13], [5.27, 7.155, 8.301], [6.27, 3.005, 6.696], [5.158, 4.375, 8.544], [3.255, 3.828, 12.753], [1.855, 0.485, 12.286], [4.799, 5.134, 14.67], [3.773, 2.955, 5.777], [7.704, 4.504, 8.58], [8.347, 10.336, 13.468], [4.188, 2.606, 14.922], [3.962, 6.274, 6.056], [1.108, 8.76, 8.166], [2.535, 7.844, 10.287], [6.443, 4.4, 7.549], [5.823, 9.786, 6.599], [7.312, 9.922, 6.01], [5.661, 10.036, 13.934], [1.628, 7.661, 5.83], [4.477, 3.806, 13.88], [6.269, 2.627, 11.709], [0.986, 2.712, 8.657], [5.941, 8.342, 9.157], [6.418, 5.698, 6.557], [5.719, 9.681, 8.228], [2.751, 10.255, 11.087], [8.976, 8.031, 12.026], [4.353, 1.982, 8.235], [0.433, 1.247, 6.174], [5.031, 0.62, 6.126], [8.786, 10.09, 6.563], [9.531, 9.411, 12.832], [5.008, 8.674, 10.431], [3.76, 8.447, 12.691], [1.553, 7.498, 9.067], [9.752, 8.802, 6.3], [9.444, 0.815, 5.711], [1.853, 4.984, 5.734], [2.243, 3.466, 11.595], [0.14, 5.154, 10.376], [5.028, 8.564, 13.719], [0.478, 10.126, 12.531], [1.51, 2.007, 11.648], [6.898, 0.533, 13.626], [5.119, 2.555, 10.59], [0.121, 3.906, 9.304], [8.699, 10.322, 8.178], [7.534, 8.357, 9.538], [6.751, 5.781, 10.898], [5.801, 3.536, 12.924], [0.353, 6.598, 9.674], [2.873, 3.481, 10.02], [2.088, 3.343, 7.668], [1.16, 4.701, 11.521], [8.47, 9.674, 9.618], [4.358, 3.163, 9.344], [7.552, 3.227, 10.907], [6.61, 1.136, 12.144], [5.295, 6.881, 6.699], [8.88, 0.538, 20.804], [7.829, 0.559, 24.644], [7.501, 9.309, 22.831], [4.856, 5.822, 20.487], [7.466, 0.584, 19.301], [0.825, 7.517, 21.005], [10.27, 0.564, 24.593], [4.972, 9.315, 22.634], [3.622, 0.503, 20.683], [2.245, 4.075, 19.348], [1.138, 4.059, 23.119], [2.578, 4.058, 24.646], [5.019, 7.564, 24.593], [8.974, 5.809, 24.219], [9.016, 5.211, 18.52], [7.829, 4.059, 24.648], [2.251, 2.309, 22.832], [9.967, 2.282, 20.549], [7.194, 7.799, 18.904], [3.524, 9.301, 18.679], [7.383, 3.962, 19.191], [6.152, 0.6, 20.998], [2.579, 0.558, 24.646], [6.072, 2.271, 18.948], [6.107, 9.508, 19.0], [0.892, 0.569, 20.989], [7.501, 2.31, 22.832], [3.723, 5.808, 24.22], [3.724, 9.308, 24.219], [6.388, 4.06, 23.121], [3.611, 7.63, 20.704], [9.933, 5.772, 20.508], [9.982, 9.252, 20.477], [2.251, 9.309, 22.831], [3.698, 4.084, 20.87], [6.133, 7.651, 20.888], [8.654, 2.306, 18.961], [0.899, 4.034, 20.928], [9.603, 3.725, 16.307], [6.166, 4.001, 20.924], [6.578, 3.888, 16.976], [6.452, 5.8, 19.119], [4.732, 2.316, 20.522], [1.137, 0.559, 23.12], [8.975, 2.31, 24.221], [10.27, 4.064, 24.59], [10.224, 2.316, 22.635], [8.796, 7.396, 20.332], [7.829, 7.559, 24.645], [1.138, 7.559, 23.118], [8.974, 9.309, 24.22], [2.578, 7.558, 24.644], [10.222, 9.318, 22.634], [10.222, 5.818, 22.634], [4.783, 9.339, 20.516], [7.966, 7.629, 16.796], [8.809, 4.079, 20.772], [2.169, 7.526, 19.29], [2.251, 5.808, 22.831], [2.148, 0.587, 19.224], [6.388, 7.559, 23.12], [0.118, 6.748, 16.325], [6.388, 0.558, 23.119], [10.059, 9.922, 16.641], [7.501, 5.808, 22.833], [10.27, 7.564, 24.59], [0.725, 2.144, 18.989], [3.724, 2.308, 24.221], [4.973, 2.315, 22.637], [5.019, 4.063, 24.592], [5.019, 0.561, 24.592], [4.972, 5.818, 22.636], [8.599, 9.381, 18.946], [6.216, 2.011, 16.552], [9.818, 8.521, 14.222], [3.292, 2.379, 19.067], [2.927, 1.119, 15.474], [9.577, 8.299, 16.044], [1.28, 1.911, 15.146], [6.246, 5.985, 15.972], [2.03, 0.798, 17.218], [7.775, 5.968, 13.998], [3.408, 5.741, 19.061], [0.84, 5.914, 19.026], [6.227, 7.847, 12.816], [3.245, 9.684, 15.574], [3.953, 8.52, 16.888], [10.482, 1.676, 16.833], [4.66, 1.053, 16.772], [5.461, 7.488, 17.539], [2.571, 7.418, 17.193], [10.44, 5.054, 17.207], [4.944, 7.805, 15.124], [7.504, 0.879, 17.202], [0.979, 9.263, 19.124], [7.619, 6.753, 12.404], [1.524, 4.094, 17.389], [2.819, 0.647, 13.523]]}, "structure_after_r2SCAN": {"cell_angstrom": [10.5, 10.5, 30.0], "elements": "O Si O Si O O O Si Si Si Si O O O O O O O Si O O O O O O O O Si Si O O O Si Si Si Si O O O O O Si O Si Si O O Si O O O Si Si Si O O Si O O O O O O O O O O Si Si O O Si O O O Hf Hf O O O O Hf Hf O O Hf O O O Hf Hf O Hf O O O O O O Hf Hf Hf O Hf Hf O O O O O O O O O Hf Hf Hf O O O O Hf Hf O O O Hf O O Hf O Hf Hf O Hf O O O O Hf O O O O O Ta O O Ta Ta O Dy O O O O O O Ta Dy O O O Ta O O O Ta O O", "tags": "00011100100010000111001100100010110000110000111000011111110011111011111012211122112222122111112111222211121111111112222122222211112121212212222211111111111111111111111111", "positions_angstrom": [[5.39, 8.342, 5.986], [2.246, 3.444, 6.07], [2.34, 6.485, 8.054], [3.545, 8.745, 11.103], [9.159, 5.255, 10.894], [7.165, 1.59, 14.553], [1.194, 2.421, 5.352], [0.856, 8.887, 6.568], [7.758, 4.713, 10.217], [4.861, 2.137, 6.684], [2.404, 6.354, 6.424], [0.125, 1.775, 7.677], [9.482, 10.17, 10.699], [1.341, 10.381, 6.13], [5.27, 7.155, 8.301], [6.27, 3.005, 6.696], [5.158, 4.375, 8.544], [3.333, 3.644, 12.786], [1.933, 0.358, 12.232], [4.824, 4.988, 14.733], [3.773, 2.955, 5.777], [7.704, 4.504, 8.58], [8.537, 10.23, 13.32], [4.545, 2.38, 14.901], [3.962, 6.274, 6.056], [1.108, 8.76, 8.166], [2.574, 7.741, 10.26], [6.443, 4.4, 7.549], [5.823, 9.786, 6.599], [7.312, 9.922, 6.01], [5.79, 10.082, 13.662], [1.628, 7.661, 5.83], [4.609, 3.681, 13.891], [6.375, 2.605, 11.651], [0.986, 2.712, 8.657], [5.941, 8.342, 9.157], [6.418, 5.698, 6.557], [5.719, 9.681, 8.228], [2.693, 10.132, 10.956], [9.177, 7.949, 12.153], [4.353, 1.982, 8.235], [0.433, 1.247, 6.174], [5.031, 0.62, 6.126], [8.786, 10.09, 6.563], [9.756, 9.186, 13.093], [5.013, 8.692, 10.395], [3.795, 8.262, 12.605], [1.553, 7.498, 9.067], [9.752, 8.802, 6.3], [9.444, 0.815, 5.711], [1.853, 4.984, 5.734], [2.263, 3.332, 11.661], [0.186, 5.13, 10.418], [4.966, 8.645, 13.772], [0.664, 9.943, 12.705], [1.492, 1.89, 11.681], [7.113, 0.45, 13.416], [5.164, 2.572, 10.583], [0.121, 3.906, 9.304], [8.699, 10.322, 8.178], [7.539, 8.38, 9.552], [6.784, 5.838, 10.819], [5.899, 3.472, 12.891], [0.382, 6.558, 9.675], [2.826, 3.294, 10.016], [2.088, 3.343, 7.668], [1.218, 4.603, 11.532], [8.571, 9.63, 9.608], [4.37, 3.145, 9.352], [7.612, 3.256, 10.843], [6.864, 1.119, 11.948], [5.295, 6.881, 6.699], [9.451, 0.171, 20.359], [8.402, 0.247, 24.321], [8.074, 8.997, 22.507], [5.36, 5.516, 20.155], [8.031, 0.25, 18.919], [1.39, 7.232, 20.68], [10.843, 0.252, 24.27], [5.545, 9.003, 22.311], [4.162, 0.259, 20.464], [2.762, 3.758, 19.012], [1.711, 3.747, 22.796], [3.151, 3.746, 24.323], [5.592, 7.251, 24.269], [9.548, 5.497, 23.896], [9.528, 4.966, 18.252], [8.402, 3.747, 24.325], [2.824, 1.997, 22.508], [10.505, 1.98, 20.228], [7.737, 7.412, 18.705], [4.088, 9.187, 18.544], [7.906, 3.642, 18.841], [6.732, 0.318, 20.662], [3.152, 0.246, 24.322], [6.611, 1.873, 18.605], [6.748, 9.169, 18.778], [1.442, 0.25, 20.656], [8.074, 1.998, 22.509], [4.296, 5.496, 23.897], [4.297, 8.995, 23.896], [6.961, 3.748, 22.798], [4.177, 7.317, 20.371], [10.483, 5.455, 20.235], [10.587, 8.92, 20.147], [2.824, 8.997, 22.508], [4.218, 3.782, 20.533], [6.665, 7.294, 20.598], [9.225, 2.012, 18.549], [1.432, 3.744, 20.602], [10.079, 3.837, 15.869], [6.712, 3.674, 20.554], [7.005, 3.534, 16.736], [6.941, 5.466, 18.736], [5.276, 2.011, 20.222], [1.71, 0.247, 22.797], [9.548, 1.997, 23.898], [10.843, 3.752, 24.266], [10.797, 2.004, 22.312], [9.349, 7.123, 20.068], [8.402, 7.247, 24.322], [1.712, 7.247, 22.794], [9.547, 8.997, 23.897], [3.152, 7.245, 24.32], [10.796, 9.006, 22.311], [10.795, 5.506, 22.311], [5.344, 9.064, 20.244], [8.255, 7.258, 16.702], [9.35, 3.749, 20.432], [2.742, 7.23, 18.967], [2.824, 5.496, 22.508], [2.713, 0.293, 18.96], [6.961, 7.247, 22.796], [0.542, 6.937, 16.416], [6.961, 0.246, 22.796], [10.496, 10.149, 16.44], [8.074, 5.496, 22.51], [10.843, 7.252, 24.267], [1.329, 1.903, 18.725], [4.297, 1.996, 23.898], [5.546, 2.003, 22.314], [5.592, 3.751, 24.269], [5.592, 0.248, 24.268], [5.545, 5.506, 22.313], [9.278, 8.961, 18.383], [6.56, 1.653, 16.367], [9.897, 8.427, 14.516], [3.867, 2.079, 18.711], [3.347, 0.838, 15.186], [9.838, 8.423, 16.392], [1.771, 1.778, 14.881], [6.471, 5.776, 15.906], [2.555, 0.448, 16.888], [7.758, 5.902, 13.895], [3.919, 5.431, 18.697], [1.379, 5.648, 18.745], [6.264, 7.904, 12.725], [3.734, 9.336, 14.982], [4.542, 8.554, 16.71], [11.012, 1.788, 16.6], [5.108, 0.41, 16.45], [5.735, 7.282, 17.454], [3.117, 7.468, 16.925], [10.915, 5.059, 16.916], [5.491, 7.742, 15.047], [7.875, 0.486, 16.842], [1.533, 8.967, 18.783], [7.627, 6.813, 12.375], [1.869, 3.846, 17.089], [3.154, 0.521, 13.234]]}, "notes_on_the_results": {"known_limit": "Where our DFT code holds a lanthanide's 4f shell in the core, it uses pslibrary's PAW files with an added f projector. That projector was set by agreement with VASP, so a repeat in VASP isn't wholly independent. "}, "run_times": ["melt and quench of 2 cells with the learned potential PET-MAD, 64 runs (170 atoms): 2,599 to 6,915 s each on 4 vCPUs (AMD EPYC, Intel Xeon).", "r²SCAN relaxation in our DFT code, 128 runs (170 atoms): 125 to 1,267 s each on 16 vCPUs (AMD EPYC, Intel Xeon).", "HSE06 single point in our DFT code, 4 runs (170 atoms): 543 to 1,200 s each on 16 vCPUs (AMD EPYC, Intel Xeon)."]}